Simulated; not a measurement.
{"formula": "NaBaAs2", "space_group": "Pnma", "property": "plasma frequency and Fermi velocity", "method": {"name": "r²SCAN+rVV10", "program": "The DFT code and BoltzTraP2 26.3.1", "known_error": "In our tests on 28 metals, its plasma frequencies missed the measured ones by 13% in the median and were mostly too high, most of all in the magnets Fe and FeSn, at 1.7 and 2.6 times the measured."}, "notes": ["BoltzTraP2 interpolated the bands from 224 irreducible k-points. The sums over the Fermi surface are at 300 K, without spin–orbit coupling. The plasma frequency is Drude's, unscreened. All electrons are taken to have one mean free path λ, which isn't calculated. Correlations that make electrons heavier are left out."], "caution": "Some of these results are doubtful; see the notes after them.", "structure": {"cell": {"a": 8.555, "b": 4.628, "c": 11.264}, "sites": [["Na", "4c", 0.0049, 0.25, 0.1111], ["Ba", "4c", 0.1214, 0.25, 0.6298], ["As", "4c", 0.1791, 0.25, 0.3311], ["As", "4c", 0.2345, 0.25, 0.9147]], "relaxed_in": "r²SCAN+rVV10", "starting_structure": "a calculated one from the Alexandria database"}, "values": {"plasma_frequency_eV": 3.87, "rms_fermi_velocity_1e5_m_per_s": 8.26, "resistivity_times_mean_free_path_1e-16_ohm_m2": 33.3, "lowest_plasma_frequency_eV": 0.76, "highest_plasma_frequency_eV": 6.59, "resistivity_times_mean_free_path_along_best_axis_1e-16_ohm_m2": 12.4, "resistivity_times_mean_free_path_along_worst_axis_1e-16_ohm_m2": 290}, "ground_state": {"method": "r²SCAN+rVV10", "program": "dft", "energy_above_hull_meV_per_atom": 42, "magnetic_order": "none"}, "notes_on_the_results": {"notes": ["The plasma frequency is 6.59 eV along b, 0.96 along c and 0.76 along a, with a root mean square of 3.87. On their own k-mesh, these sums have 0.23 states per eV and atom at the Fermi level.", "The resistivity times λ is 12.4 × 10⁻¹⁶ Ω m² along b, 169 along c and 290 along a, with a harmonic mean of 33.3.", "Its free electrons move almost only along one direction. Such a metal often opens a gap by a Peierls distortion, which needs a larger cell or less symmetry than the relaxation allows."]}, "run_times": {"this_property": ["r²SCAN+rVV10 single point with band energies, 5 runs (16 atoms, 120 k-points): from 7 s (bands at 40 k-points) to 56 s (bands at 320 k-points) on 16 vCPUs, summing to 2.4 min.", "BoltzTraP2, band interpolation and Boltzmann transport, 3 runs (16 atoms, 5 bands): from 3 s (224 irreducible k-points) to 5 s (96 irreducible k-points) on 4 vCPUs, summing to 13 s.", "Together these used 40 vCPU-minutes."]}}